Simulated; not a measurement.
{"formula": "CrGeWO6", "space_group": "P4_2nm", "property": "refractive index and optical absorption", "method": {"name": "r²SCAN+U by independent particles, moved to HSE06's gap, without excitons, local fields, phonons or spin–orbit coupling", "program": "dft", "known_error": "We have no test on magnets, and in our tests on 54 other crystals with direct gaps over 1.2 eV, it missed the refractive index measured below the gap by 3% on average."}, "notes": ["Those differ slightly, which adds to the error of any difference between the runs, and can by itself fail a check.", "In a magnet one shift for all transitions is crude, and those within an ion's own shell, which colour many such crystals, are missing. If p, d or f levels of W form a band edge, spin–orbit coupling mixes them, which can brighten a weak or forbidden transition, though not one that parity forbids, and can shrink the spread between polarisations.", "Spin–orbit coupling, which is left out, may change the gap and this spectrum.", "The onsets share the error of HSE06's gap. In our tests on 44 magnetic insulators of 3d metals, HSE06 missed the measured gap, mostly an edge of absorption, by 0.7 eV on average, and was usually too wide.", "The remaining notes are on the crystal's structure and ground state.", "The gap in r²SCAN+U may be too narrow, but a U on Mo or W can also open a gap in a crystal that is really a metal.", "The magnetic orders were compared without spin–orbit coupling, which is strong on W, and can change which is lowest.", "r²SCAN+U can choose the wrong magnetic order, or give one to a crystal that really has none."], "caution": "Some of these results are doubtful; see the notes after them.", "values": {"refractive_index_at_long_wavelengths": 2.38, "electronic_permittivity": 5.68, "refractive_index_at_589_nm": 2.61, "refractive_index_at_589_nm_by_polarisation": {"across c": 2.57, "along c": 2.67}, "birefringence_at_long_wavelengths": 0.142, "birefringence_at_589_nm": 0.092, "abbe_number": null, "onset_of_direct_absorption_at_1_per_μm_eV": 2.27, "onset_above_band_gap_eV": 0.22, "onset_of_direct_absorption_at_10_per_μm_eV": 2.97, "direct_absorption_at_589_nm_per_μm": 0, "efficiency_of_an_ideal_solar_cell_0.5_μm_thick_by_direct_absorption_percent": 15.0}, "structure": {"cell": {"a": 4.509, "c": 9.015}, "sites": [["Cr", "2a", 0, 0, 0], ["Ge", "2a", 0, 0, 0.3355], ["W", "2a", 0, 0, 0.6686], ["O", "4c", 0.1912, 0.1912, 0.4971], ["O", "4c", 0.1955, 0.1955, 0.1752], ["O", "4c", 0.204, 0.204, 0.8361]], "relaxed_in": "r²SCAN+U (U = 1 eV on Cr and 3 eV on W)", "starting_structure": "a calculated one from the Alexandria database"}, "ground_state": {"method": "r²SCAN+U", "program": "dft", "energy_above_hull_meV_per_atom": 0, "magnetic_order": "antiferromagnetic"}, "notes_on_the_results": {"notes": ["Every transition is moved down by 0.09 eV, which makes the least direct gap 2.27 eV, as in HSE06. The band gap in HSE06 is 2.05 eV, and without phonons nothing is absorbed between the two.", "The transition across r²SCAN+U's least direct gap, at M, is weak: its Kane energy 2|p|²/m is 0.21 eV, as a mean over polarisations (0.32 across c and 0.00 along c). The first transition at that point whose mean Kane energy is 1 eV or more lies 2.87 eV higher.", "Some polarisation reaches 1 per μm at 2.27 eV, and at 2.46 eV all of them do, a spread of 0.19 eV. By axis, it is first reached at 2.27 eV across c and 2.46 eV along c.", "Up to 9 eV, the mean ε₂, smoothed, has peaks of 1.0 at 2.4 eV, 2.7 at 3.4 eV and 5.7 at 4.6 eV.", "The mean index rises by 0.0533 from 656 to 486 nm, for an Abbe number of 30.2, which doesn't count, since the crystal absorbs at or near those wavelengths.", "Sunlight (AM1.5G) offers 13.6 mA/cm² above the band gap of 2.05 eV, of which a film 500 nm thick on a mirror, with no reflection at its front, absorbs 9.4 by direct transitions. With only the radiative loss of a perfect absorber with that gap, a film's efficiency would be 15.0%.", "HSE06 can hold up moments and open a false gap in a compound of a 4d or 5d metal that is really a metal, as many ruthenates and molybdates are."]}, "run_times": {"this_property": ["HSE06 single point with band energies (18 atoms, 75 k-points, bands at 9 k-points, spin-polarised): 87 s on 16 vCPUs (AMD EPYC).", "PBEsol+U single point, 2 runs (18 atoms, 18 k-points, spin-polarised): 12 to 13 s each on 4 vCPUs (AMD EPYC).", "PBEsol+U search for the lowest filling of the orbitals (18 atoms, 18 k-points, spin-polarised, light settings): 60 s on 4 vCPUs (AMD EPYC).", "HSE06 single point with band energies (18 atoms, 75 k-points, bands at 9 k-points, spin-polarised): 4.9 min on 16 vCPUs (AMD EPYC).", "r²SCAN+U single point with independent-particle optics, 2 runs (18 atoms, 192 k-points, spin-polarised): 42 s (1 k-point for the optics, 45 empty bands) and 18 min (65 empty bands) on 16 vCPUs (AMD EPYC).", "Together these used 6.7 vCPU-hours."]}}